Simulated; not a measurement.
{"formula": "SrSiP2", "space_group": "C2/c", "property": "relaxed structure and formation energy", "method": {"name": "r²SCAN", "program": "dft", "known_error": "On compounds other than oxides and halides in our tests, it missed measured formation enthalpies by 0.06 eV per atom and volumes by 1.6% on average. Its competing phases and elements may have used any of our builds. Put on one zero, their energies agreed within 0.13 meV per atom in nine of ten, but about one magnetic run in fifty ended in another state."}, "notes": ["A learned potential took the relaxation's first steps, and DFT finished it. No distortion of lower symmetry was looked for, except any that an order of spins or orbitals brings, so the crystal may be unstable against one.", "The hull is built from a list of measured and predicted phases of these elements, in the same method. Most of those were relaxed by a learned potential and then loosely by DFT, which in a few left the potential's cell as it was.", "A label such as Sr1 counts that element's sites, in the structure's order.", "The formation energy is relative to fcc Sr (ferromagnetic in r²SCAN, unlike the real metal; the moments lower that metal by about 8 meV per Sr atom), diamond Si and black P (measured enthalpies usually start from red P or else from white P, which lies higher).", "The gap in r²SCAN is typically 20 to 30% too narrow, by our tests."], "values": {"formation_energy_eV_per_atom": -0.844, "energy_above_hull_meV_per_atom": 0, "cohesive_energy_eV_per_atom": 4.15, "band_gap_eV": 1.15, "gap_is_direct": false, "least_direct_gap_eV": 1.18, "density_g_per_cm3": 3.2, "volume_Å3_per_atom": 23.04, "magnetic_order": "none", "dimensions_of_bonding": 3, "is_polar": false, "nearest_neighbours_Å": {"Si–P": 2.23, "Sr–P": 3.02}, "neighbours": {"Sr1": "8 P at 3.02 to 3.90 Å, 3 Sr (1 at 3.65, 1 at 3.67 and 1 at 3.90 Å) and 1 Si at 3.74 Å", "Sr2": "7 P at 3.08 to 3.47 Å [1 more P at 3.97 Å]", "Si1 and Si2": "4 P at 2.23 to 2.27 Å [SiP₄ tetrahedron, angles 105 to 115°]", "P1, P2 and P5": "2 Si at 2.23 to 2.25 Å (103 to 106° apart) and 4 Sr at 3.09 to 3.27 Å", "P3": "2 Si at 2.26 Å (106° apart) and 3 Sr (1 at 3.02, 1 at 3.08 and 1 at 3.47 Å)", "P4": "2 Si at 2.26 and 2.27 Å (109° apart) and 4 Sr (2 at 3.04 to 3.10 and 2 at 3.50 to 3.90 Å)"}, "shortest_distances_of_other_pairs_Å": {"Si–Si": 3.52, "Sr–Si": 3.53}, "lowest_mixture_of_other_formulas": [{"formula": "Sr3Si2P4", "space_group": "C2/c", "share_of_atoms": 0.585, "formation_energy_eV_per_atom": -1.038, "structure_is_by_analogy": true}, {"formula": "Sr3Si8P14", "space_group": "P2_1/c", "share_of_atoms": 0.375, "formation_energy_eV_per_atom": -0.517, "structure_is_by_analogy": true}, {"formula": "SrP3", "space_group": "C2/m", "share_of_atoms": 0.04, "formation_energy_eV_per_atom": -0.784, "structure_is_from": "the Materials Project"}], "energy_above_that_mixture_meV_per_atom": -11}, "structure": {"cell": {"a": 10.334, "b": 10.321, "c": 14.067, "beta": 100.64}, "sites": [["Sr", "8f", 0.027, 0.1792, 0.391], ["Sr", "8f", 0.2078, 0.4475, 0.115], ["Si", "8f", 0.1026, 0.1885, 0.6613], ["Si", "8f", 0.1451, 0.4365, 0.838], ["P", "4e", 0, 0.4273, 0.25], ["P", "4e", 0, 0.9421, 0.25], ["P", "8f", 0.0382, 0.3209, 0.9361], ["P", "8f", 0.1993, 0.0564, 0.5664], ["P", "8f", 0.2425, 0.1908, 0.2477]], "relaxed_in": "r²SCAN", "before_relaxation": {"source": "a calculated one from the Alexandria database", "space_group": "C2/c", "cell": {"a": 10.387, "b": 10.362, "c": 14.103, "beta": 100.62}, "sites": [["Sr", "8f", 0.0233, 0.1756, 0.392], ["Sr", "8f", 0.2056, 0.4502, 0.1152], ["Si", "8f", 0.1029, 0.1884, 0.6613], ["Si", "8f", 0.1446, 0.4365, 0.8373], ["P", "4e", 0, 0.4246, 0.25], ["P", "4e", 0, 0.9419, 0.25], ["P", "8f", 0.0344, 0.3246, 0.936], ["P", "8f", 0.1959, 0.0519, 0.5664], ["P", "8f", 0.2416, 0.1918, 0.2475]]}}, "notes_on_the_results": {"notes": ["Through its 8 P, Sr1 shares faces with 3 Sr, edges with 5 Sr and 5 Si, and corners with 3 Sr and 6 Si. Through its 7 P, Sr2 shares faces with 2 Sr, edges with 4 Sr and 5 Si, and corners with 5 Sr and 4 Si. Through its 4 P, each Si shares edges with 5 Sr, and corners with 5 Sr and 4 Si (Si–P–Si 103 to 109°).", "Another structure of this formula, one built by analogy with a form of MgSiP₂, in space group I-42d, lies 15 meV per atom above the crystal.", "The relaxed crystal is itself among the listed phases, one from Alexandria.", "No moments survive from a start with parallel spins.", "The band gap is indirect, from a point near k = (0.19, 0.17, −0.11) to Γ. At their nearest, the two edges' k-points lie 0.16 Å⁻¹ apart. The least direct gap lies at Γ. Here k is in the reciprocal axes of the conventional cell."]}, "run_times": {"relaxation_and_ground_state": ["The learned potential PET-MAD, first guess at the structure, which DFT may not use (32 atoms): 10 s on 4 vCPUs (Intel Xeon).", "r²SCAN single point, 2 runs (32 atoms): 18 s (16 k-points, spin-polarised) and 23 s (50 k-points) on 16 vCPUs.", "r²SCAN relaxation (32 atoms, 16 k-points, 5 steps): 14 s on 16 vCPUs (AMD EPYC).", "r²SCAN single point with band energies, 3 runs (32 atoms, 16 k-points): from 8 s (bands at 15 k-points) to 31 s (bands at 52 k-points) on 16 vCPUs (AMD EPYC), summing to 49 s.", "Together these used 28 vCPU-minutes."]}}